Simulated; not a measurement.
{"formula": "Mn2GaC", "space_group": "R-3m", "property": "magnetic ordering temperature, exchange couplings and magnons", "method": {"name": "r²SCAN linear response, with a classical Monte Carlo", "program": "The DFT code and UppASD 6.0.2"}, "notes": ["The spins are turned slightly, with all the electrons free to relax, and the energy is mapped on E = −Σ J e·e over pairs of unit vectors, so a positive J favours parallel spins.", "The Curie–Weiss temperature is much rougher than an ordering temperature, and can have the wrong sign where couplings compete.", "A coupling's neighbours are the number of such pairs that an atom of its first site has, on average.", "The remaining notes are on the crystal's structure and ground state.", "r²SCAN can give a metal moments that are too large, or that the real one lacks, and can choose the wrong order."], "caution": "Some of these results are doubtful; see the notes after them.", "structure": {"cell": {"a": 2.871, "c": 19.019}, "sites": [["Mn", "6c", 0, 0, 0.2232], ["Ga", "3a", 0, 0, 0], ["C", "3b", 0, 0, 0.5]], "relaxed_in": "r²SCAN", "starting_structure": "a calculated one from the Alexandria database"}, "values": {"neel_temperature_K": 1150, "mean_field_temperature_K": 1570, "curie_weiss_temperature_K": 1220, "model_keeps_the_order": true, "magnon_bandwidth_meV": 487, "fastest_magnon_speed_km_per_s": 32, "slowest_magnon_speed_km_per_s": 25, "mean_spins_with_what_they_induce_μB": {"Mn": 2.39}, "chief_couplings": [{"pair": "Mn–Mn", "distance_Å": 2.72, "neighbours": 3, "spins": "parallel", "J_meV": 6.6}, {"pair": "Mn–Mn", "distance_Å": 2.87, "neighbours": 6, "spins": "parallel", "J_meV": 56.0}, {"pair": "Mn–Mn", "distance_Å": 3.95, "neighbours": 3, "spins": "parallel", "J_meV": -0.8}, {"pair": "Mn–Mn", "distance_Å": 4.5, "neighbours": 3, "spins": "opposed", "J_meV": -29.8}, {"pair": "Mn–Mn", "distance_Å": 4.88, "neighbours": 6, "spins": "parallel", "J_meV": 3.9}, {"pair": "Mn–Mn", "distance_Å": 4.97, "neighbours": 6, "spins": "parallel", "J_meV": -3.3}, {"pair": "Mn–Mn", "distance_Å": 5.34, "neighbours": 3, "spins": "opposed", "J_meV": 10.8}, {"pair": "Mn–Mn", "distance_Å": 5.74, "neighbours": 6, "spins": "parallel", "J_meV": -4.2}]}, "ground_state": {"method": "r²SCAN", "program": "dft", "energy_above_hull_meV_per_atom": 28, "magnetic_order": "antiferromagnetic"}, "notes_on_the_results": {"notes": ["In this calculation it is a metal. The moment on C (0.16 μB) counts as induced, and not as a spin. Induced moments are by Hirshfeld's partitioning.", "All of one atom's couplings add up to: Mn +405 meV. In such a sum each counts as positive where it favours this order. The model fades them out between 12 and 24 Å, and each sum is of the faded ones, though the chief couplings are given whole. In the model, parallel spins lie 44 meV per spin above this order, with the structure held.", "In the model this order is stable against every small turn, so no spiral, canting or other order lies lower.", "The magnons are from linear spin-wave theory without anisotropy. The higher magnons would be broadened by the electrons' spin flips.", "The response is on a k-mesh of 1,323 points, with a smearing of 0.1 eV.", "A metal's distant couplings converge slowly. In our test on 142 metals of up to 16 atoms, by the force theorem, a k-mesh 1.5 times as fine, with the couplings faded out by 36 Å, changed the mean-field temperature by a median 1%. It changed those stiffnesses and magnon speeds that we would give as values by a median 3%, and one in ten by over 14%, and it reversed the order's stability against small turns in 9 of the metals.", "The remaining notes are on the crystal's structure and ground state.", "The crystal lies 28 meV per atom above another structure of this formula, one built by analogy with a form of Cr₂GaC, in space group P6_3/mmc."]}, "run_times": {"this_property": ["r²SCAN single point (8 atoms, 196 k-points, spin-polarised, light settings): 5 s on 4 vCPUs (Intel Xeon).", "r²SCAN single point with exchange couplings (8 atoms, 1,323 k-points, spin-polarised): 13 min on 4 vCPUs (Intel Xeon).", "UppASD, classical Heisenberg Monte Carlo temperature scan with the model's ground state and spin waves (4 spins and 5,078 couplings per cell, supercells of some thousands of spins): 15 min on 4 vCPUs (AMD EPYC).", "Together these used 1.8 vCPU-hours."]}}